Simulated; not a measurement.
{"formula": "MgZn2Te3", "space_group": "Cc", "property": "point defect", "of": {"defect": "Te on Zn's site", "site": ["Zn", "4a", 0.0005, 0.2537, 0.4993]}, "method": {"name": "HSE06 supercell at one k-point, with the atoms held where r²SCAN+rVV10 left them after a search in PBEsol, and corrected for its size", "program": "VASP 6.6.1, with our DFT code for the band gap and the permittivities, and pydefect 0.10.1 for the correction", "known_error": "This sort of defect wasn't checked systematically, but donors' levels deeper than 0.1 eV were 0.3 eV from measured ones on average, and anion vacancies' 0.5 eV."}, "notes": ["Charges from +4 to −2 were calculated, in a supercell of 48 atoms whose images lie 11.6 Å apart. There, at one mean-value k-point, away from Γ, VASP relaxed 32 defect structures with PBEsol, and then, with r²SCAN+rVV10, the best at each charge that the defect held. A relaxation stops, often at its first step in the second functional, once it is predicted to gain under 4 meV more in the first or 8 meV in the second, and that gain is counted. One that runs out of steps may have up to 50 meV left. The size correction (after Kumagai and Oba) uses a static permittivity of 9.2 to 9.3 by axis. Of two sites it is on the one that is lowest at a charge of +4, by 0.01 eV in PBEsol. Its other charges were started only there, and on another site its levels may differ.", "Only the nearest neighbours are listed, so longer bonds may be left out.", "The remaining notes are on the crystal's structure and ground state.", "The gap in r²SCAN+rVV10 is typically 20 to 30% too narrow, by our tests.", "With spin–orbit coupling a gap in r²SCAN+rVV10 is usually too narrow, so it needn't be nearer the real one than the gap without."], "caution": "Some of these results are doubtful; see the notes after them.", "values": {"host_band_gap_eV": 2.59, "stable_charges": [2, 1, 0, -1, -2], "transition_levels": [{"charges": "+2/+1", "above_valence_band_eV": 0.21, "below_conduction_band_eV": 2.37}, {"charges": "+1/0", "above_valence_band_eV": 0.59, "below_conduction_band_eV": 2.0}, {"charges": "0/-1", "above_valence_band_eV": 1.57, "below_conduction_band_eV": 1.01}, {"charges": "-1/-2", "above_valence_band_eV": 1.78, "below_conduction_band_eV": 0.81}]}, "structure": {"cell": {"a": 7.594, "b": 13.187, "c": 7.57, "beta": 109.24}, "sites": [["Mg", "4a", 0, 0.0854, 0], ["Zn", "4a", 0.0005, 0.2537, 0.4993], ["Zn", "4a", 0.0011, 0.417, -0.0005], ["Te", "4a", 0.3681, 0.4094, 0.1139], ["Te", "4a", 0.3702, 0.2424, 0.6284], ["Te", "4a", 0.3875, 0.082, 0.1295]], "relaxed_in": "r²SCAN+rVV10", "starting_structure": "a calculated one from the Alexandria database"}, "ground_state": {"method": "r²SCAN+rVV10", "program": "our DFT code", "energy_above_hull_meV_per_atom": 15, "magnetic_order": "none"}, "notes_on_the_results": {"notes": ["VASP then ran HSE06 on five of the defect's structures and on the perfect cell, with the atoms held. Those are the states that were stable in r²SCAN or might become so, and the hybrid hasn't tested any other charge. The valence-band top is the perfect cell's highest level, moved by r²SCAN's step from its k-point to the true top, and the gap of 2.6 eV is HSE06's by our DFT code. These values leave out spin–orbit coupling, which narrows the ground state's gap by 0.25 eV.", "As the Fermi level rises through the gap, the defect's charge goes from +2 to +1, then 0, then −1, then −2. (+2/+1) lies 0.21 eV above the valence-band top and 2.37 eV below the conduction-band bottom. (+1/0) lies 0.59 eV above the valence-band top and 2.00 eV below the conduction-band bottom. (0/−1) lies 1.57 eV above the valence-band top and 1.01 eV below the conduction-band bottom. (−1/−2) lies 1.78 eV above the valence-band top and 0.81 eV below the conduction-band bottom.", "Counting from the valence-band top, the study from r²SCAN+rVV10's energies, in the same gap, has (+2/+1) at 0.20 eV; (+1/0) at 0.65 eV; (0/−1) at 1.47 eV; (−1/−2) at 1.79 eV.", "At a charge of +2, it has 4 Te at 2.91 to 3.00 Å, where Zn had 4 Te at 2.65 Å. At a charge of +1, with one unpaired electron and 86% of the atoms' spin on two Te, it has 4 Te at 2.89 to 3.31 Å, where Zn had 4 Te at 2.65 Å, and lies 0.7 Å off the site. At a charge of 0, it has 3 Te at 2.89 to 2.95 Å and 1 Mg at 3.44 Å, where Zn had 4 Te at 2.65 Å (of which 1 Te is now 3.63 Å away), and lies 1.1 Å off the site. At a charge of −1, with one unpaired electron and 83% of the atoms' spin on two Te, it has 3 Te at 2.86 to 3.30 Å and 1 Mg at 3.00 Å, where Zn had 4 Te at 2.65 Å (of which 1 Te is now 3.71 Å away), and lies 1.4 Å off the site, and one Te atom has moved 0.9 Å away from the defect's site. At a charge of −2, it has 2 Te at 2.83 to 3.03 Å and 2 Mg at 2.87 to 3.36 Å, where Zn had 4 Te at 2.65 Å (of which 2 Te are now 3.64 to 3.76 Å away), and lies 1.6 Å off the site, and one Te atom has moved 1.2 Å away from the defect's site.", "That near the valence-band top, and at so high a charge, (+2/+1) may not lie in the gap at all, given the error of the correction for the cell's size.", "The charge −1 is stable by only 0.10 eV, which is within this method's error, so it may not be stable at all. HSE06 often makes so wide a gap too narrow, by a few tenths of an eV or, in the widest, by over 2 eV, so levels may lie further from one edge or both than is given, and one just inside the true gap may be missed."]}, "run_times": {"this_property": ["Our DFT code, r²SCAN single point, 2 runs (12 atoms): 14 s (3×3×3 k-mesh) and 23 s (5×5×5 k-mesh) on 4 vCPUs.", "Our DFT code, r²SCAN single point with band energies, 3 runs (12 atoms): from 13 s (3×3×3 k-mesh, bands at 5 k-points) to 76 s (4×4×4 k-mesh, bands at 4 k-points) on 4 vCPUs, summing to 1.9 min.", "Our DFT code, HSE06 single point with band energies (12 atoms, 3×3×3 k-mesh, bands at 3 k-points): 2.2 min on 16 vCPUs (AMD EPYC).", "Our DFT code, r²SCAN DFPT Γ-point phonons, permittivity and Born charges with their ground state (12 atoms, 36 k-points, 6×6×6 k-mesh for the density and further k-points of its own for the field's response): 9 s on one H100 GPU.", "pydefect, finite-size charge corrections, 34 runs: 2 to 3 s each on 4 vCPUs, summing to 77 s.", "Its runs, timed or not, include those on the perfect crystal, and the semilocal search for the defect's structures."]}}